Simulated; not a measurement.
{"formula": "Cu4ZnFeGe2S8", "space_group": "Amm2", "property": "orbital make-up of the electronic states", "method": {"name": "r²SCAN, with Löwdin's projections of the states", "program": "our DFT code", "known_error": "In our tests on 61 crystals, our DFT code and VASP agreed within 0.05 eV on a centre and 1 point on a share nine times in ten, but another choice of orbitals often changes a share by 10 to 60% of itself, and typically moves a centre by 0.1 eV, or by 0.3 for an early metal's d and 0.7 for a metal's p."}, "notes": ["Our DFT code projects the states on free atoms' orbitals, made orthogonal by Löwdin's method, and our own script averages over energy, so counts and shares are approximate.", "A shell's centre is the mean energy of the middle 80% of its filled states, over all its element's atoms, and its marks are the means around their 10% and 90% points. Its count includes its share of the bonds, so a formally empty shell has one too.", "In our tests against measurement (in arXiv:1505.05245 and arXiv:2007.11150), r²SCAN put the d states of Zn and Cd 1.6 to 3.2 eV too high.", "Energies are from the valence-band top, and states are counted down to −12 eV, or −17 for Zn 3d, Ge 4s, Ge 4p and S 3p. A shell may have gaps between its marks, so its centre is a mean and needn't be a level. Weight in a distant band can pull a mark far out, and the centre too.", "The shares of the highest filled and the lowest empty state are means over any states that are degenerate with them. Those within 0.3 eV can differ, since a flatter band nearby can outweigh that state.", "The rest of the states lies in shells that aren't named, such as most elements' outer s, or in no orbital, as between the atoms. Most metals' empty p shells aren't projected on, so their neighbours' counts and shares take in part of that weight.", "The remaining notes are on the crystal's structure and ground state.", "r²SCAN can choose the wrong magnetic order, or give one to a crystal that really has none."], "caution": "The crystal's structure or ground state is in some doubt; see the notes after the results.", "structure": {"cell": {"a": 7.487, "b": 7.488, "c": 10.534}, "sites": [["Cu", "8f", 0.2512, 0.2492, 0], ["Zn", "2a", 0, 0, 0.2499], ["Fe", "2b", 0.5, 0, 0.7504], ["Ge", "2a", 0, 0, 0.7513], ["Ge", "2b", 0.5, 0, 0.2488], ["S", "4c", 0.2459, 0, 0.8761], ["S", "4c", 0.258, 0, 0.3769], ["S", "4d", 0, 0.2422, 0.6224], ["S", "4e", 0.5, 0.2457, 0.1248]], "relaxed_in": "r²SCAN", "starting_structure": "a calculated one from the Materials Project"}, "values": {"filled_shells": {"Cu 3d": {"electrons_per_atom": 9.7, "centre_eV": -1.98, "lower_mark_eV": -4.1, "upper_mark_eV": -0.8}, "Zn 3d": {"electrons_per_atom": 10.0, "centre_eV": -7.4, "lower_mark_eV": -7.5, "upper_mark_eV": -6.6}, "Fe 3d": {"electrons_per_atom": 6.4, "centre_eV": -2.99, "lower_mark_eV": -5.2, "upper_mark_eV": -0.4}, "Ge 4s": {"electrons_per_atom": 1.3, "centre_eV": -10.77, "lower_mark_eV": -15.3, "upper_mark_eV": -5.3}, "Ge 4p": {"electrons_per_atom": 2.2, "centre_eV": null, "lower_mark_eV": null, "upper_mark_eV": -2.5}, "S 3p": {"electrons_per_atom": 4.8, "centre_eV": -4.26, "lower_mark_eV": -6.7, "upper_mark_eV": -1.1}}, "shares_within_0.3_eV_of_the_valence_band_top_percent": {"Fe 3d": 32, "S 3p": 31, "Cu 3d": 31, "Ge 4p": 1, "Ge 4s": 1, "the rest": 4}, "shares_within_0.3_eV_of_the_conduction_band_bottom_percent": {"Fe 3d": 62, "S 3p": 18, "Cu 3d": 5, "Ge 4s": 5, "Ge 4p": 1, "the rest": 8}, "shares_of_the_highest_filled_state_percent": {"S 3p": 47, "Cu 3d": 45, "Fe 3d": 5, "the rest": 2}, "shares_of_the_lowest_empty_state_percent": {"Fe 3d": 82, "S 3p": 6, "Cu 3d": 3, "Ge 4p": 2, "the rest": 8}}, "ground_state": {"method": "r²SCAN", "program": "our DFT code", "energy_above_hull_meV_per_atom": 2, "magnetic_order": "antiferromagnetic"}, "notes_on_the_results": {"notes": ["Part of Ge 4p lies far down, among the s bands, which pull its lower mark down to −14.1 eV, and can pull its centre too, which comes out at −7.26 eV, so neither is given as a value.", "The remaining notes are on the crystal's structure and ground state.", "Without a U, the gap in r²SCAN of a compound with moments on an open d shell can be several times too narrow."]}, "run_times": {"this_property": ["Our DFT code, r²SCAN single point with density of states (32 atoms, 45 k-points, 324-point k-mesh for the density of states, spin-polarised): 7.5 min on 16 vCPUs (AMD EPYC)."]}}